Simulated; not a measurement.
{"series": "Capture at the levels of Co_Hf in hafnon, HfSiO₄", "what_changes": "the charge", "about": "These values are gathered from the members' own records, and the series may have further members that aren't given here. A pair of members is compared in the methods that have both. The methods disagree on it if two put it in opposite orders, each by more than any stated margin, and it's otherwise too close to tell if one is within that margin. Signs are counted likewise. A percentage is null where the mean size is within the margin. Agreement between methods doesn't show that they're right.", "quantities": [{"quantity": "the level above the valence band, in eV", "methods_and_checks": ["DFT, in supercells of 120 to 224 sites, with the screened hybrid HSE06, r²SCAN with 1/ε∞ of exact exchange (DD-r²SCAN), the middle-range hybrid HISS and plain r²SCAN. Each has its own band edges and its own curves, along the line between the two charges' minima. A small v is a vacancy. HSE06's levels passed their lab check, missing 55 measured ones, mostly in Si, Ge and GaN, by 0.13 eV on average (10% of the gap), while HISS's and r²SCAN's failed it. HSE06's differences within a host missed by 0.14 eV, nearly their own mean size, its only three in oxides were about 0.4 eV too shallow, and no gate oxide or silicon nitride was checked."], "members": [{"member": "(+1/0)", "note": "Its own record has further notes. It's outside the gap in r²SCAN. The search for starts, in HSE06 or r²SCAN, met a state well under its own lowest Co_Hf(+1), at this charge or another, in which the host had rearranged further or another defect had formed. That state wasn't taken as a start.", "HSE06": 0.33, "DD-r²SCAN": 1.13, "HISS": 0.93}, {"member": "(0/-1)", "HSE06": 0.89, "DD-r²SCAN": 1.62, "HISS": 1.4}, {"member": "(-1/-2)", "note": "Its own record has further notes.", "HSE06": 2.52, "DD-r²SCAN": 3.08, "HISS": 2.77, "r²SCAN": 2.14}, {"member": "(-2/-3)", "note": "Its own record has further notes.", "HSE06": 7.14, "DD-r²SCAN": 8.18, "HISS": 7.89, "r²SCAN": 5.97}], "agreement": {"margin": 0.03, "all methods": {"on_each_member's_sign": {"agree": 4, "disagree": 0}, "on_each_pair's_order": {"agree": 6, "disagree": 0}}, "DD-r²SCAN against HSE06": {"on_each_member's_sign": {"agree": 4, "disagree": 0}, "on_each_pair's_order": {"agree": 6, "disagree": 0}, "mean_difference": 0.782, "mean_absolute_difference_as_percent_of_the_mean_size": 28.8, "mean_absolute_difference_in_changes_between_members_as_percent_of_their_mean_size": 6.8}, "HISS against HSE06": {"on_each_member's_sign": {"agree": 4, "disagree": 0}, "on_each_pair's_order": {"agree": 6, "disagree": 0}, "mean_difference": 0.527, "mean_absolute_difference_as_percent_of_the_mean_size": 19.4, "mean_absolute_difference_in_changes_between_members_as_percent_of_their_mean_size": 7.2}, "r²SCAN against HSE06": {"on_each_member's_sign": {"disagree": 0}, "on_each_pair's_order": {"disagree": 0}, "mean_difference": -0.775, "mean_absolute_difference_as_percent_of_the_mean_size": 16.0, "mean_absolute_difference_in_changes_between_members_as_percent_of_their_mean_size": 17.1}}}, {"quantity": "the mean of the two charges' relaxation energies, in eV", "methods_and_checks": ["DFT, in supercells of 120 to 224 sites, with the screened hybrid HSE06, r²SCAN with 1/ε∞ of exact exchange (DD-r²SCAN), the middle-range hybrid HISS and plain r²SCAN. Each has its own band edges and its own curves, along the line between the two charges' minima. A small v is a vacancy. These missed their lab check: 20 in HSE06, mostly in GaN, were too large by 0.17 eV on average (53% of their mean), as an offset and not a factor, though changes within a host were good to 28%."], "members": [{"member": "(+1/0)", "note": "Its own record has further notes. HSE06's, DD-r²SCAN's and HISS's rest on an extended curve.", "HSE06": 1.16, "DD-r²SCAN": 1.4, "HISS": 1.5}, {"member": "(0/-1)", "HSE06": 1.06, "DD-r²SCAN": 1.27, "HISS": 1.35}, {"member": "(-1/-2)", "note": "Its own record has further notes.", "HSE06": 0.98, "DD-r²SCAN": 1.06, "HISS": 1.09, "r²SCAN": 0.84}, {"member": "(-2/-3)", "note": "Its own record has further notes. HSE06's and r²SCAN's rest on an extended curve.", "HSE06": 1.09, "DD-r²SCAN": 1.11, "HISS": 1.08, "r²SCAN": 0.93}], "agreement": {"margin": 0.03, "all methods": {"on_each_member's_sign": {"agree": 4, "disagree": 0}, "on_each_pair's_order": {"agree": 4, "disagree": 0}}, "DD-r²SCAN against HSE06": {"on_each_member's_sign": {"agree": 4, "disagree": 0}, "on_each_pair's_order": {"agree": 5, "disagree": 0}, "mean_difference": 0.138, "mean_absolute_difference_as_percent_of_the_mean_size": 12.8, "mean_absolute_difference_in_changes_between_members_as_percent_of_their_mean_size": 138.6}, "HISS against HSE06": {"on_each_member's_sign": {"agree": 4, "disagree": 0}, "on_each_pair's_order": {"agree": 4, "disagree": 0}, "mean_difference": 0.183, "mean_absolute_difference_as_percent_of_the_mean_size": 17.5, "mean_absolute_difference_in_changes_between_members_as_percent_of_their_mean_size": 215.8}, "r²SCAN against HSE06": {"on_each_member's_sign": {"disagree": 0}, "on_each_pair's_order": {"disagree": 0}, "mean_absolute_difference_as_percent_of_the_mean_size": 14.5, "mean_absolute_difference_in_changes_between_members_as_percent_of_their_mean_size": 18.2}}}, {"quantity": "the classical barrier to capturing a hole, in eV, where the level is in the gap and the curves give one under 2.5", "methods_and_checks": ["DFT, in supercells of 120 to 224 sites, with the screened hybrid HSE06, r²SCAN with 1/ε∞ of exact exchange (DD-r²SCAN), the middle-range hybrid HISS and plain r²SCAN. Each has its own band edges and its own curves, along the line between the two charges' minima. A small v is a vacancy. These missed their lab check: half of 16 in HSE06 were 0.12 to 2.3 eV where the measured activation energy is under 0.09, so a high one doesn't show that the real capture is slow."], "members": [{"member": "(+1/0)", "note": "Its own record has further notes. HSE06's, DD-r²SCAN's and HISS's rest on an extended curve.", "DD-r²SCAN": 0.01, "HISS": 0.05}, {"member": "(0/-1)", "note": "In DD-r²SCAN and HISS the carrier moves to other atoms on the way to the valence band, and the curves follow it.", "HSE06": 0.0, "HISS": 0.02}, {"member": "(-1/-2)", "note": "Its own record has further notes. HSE06's, DD-r²SCAN's, HISS's and r²SCAN's rest on an extended curve."}, {"member": "(-2/-3)", "note": "Its own record has further notes. HSE06's is over 2.5."}]}]}